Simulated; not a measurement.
{"formula": "MnMoO4", "space_group": "C2/m", "property": "relaxed structure and ground state", "method": {"name": "PBE", "program": "VASP 6.6.1", "in_general": "The crystal is relaxed with density functional theory in VASP, a plane-wave PAW code, using PBE, a GGA functional, with spin. DFT starts from a learned potential's guess (PET-MAD or PET-OMat) where that lies near the starting structure, and from the starting structure too where the guess goes far. A few collinear magnetic orders are tried wherever a moment survives, and the relaxation keeps the starting symmetry unless such an order lowers it. All this is at 0 K, for perfectly ordered crystals, without zero-point energy, spin–orbit coupling, a Hubbard U or long-range dispersion forces. VASP gives the energies, forces and stresses, and our own optimiser moves the atoms and the cell, with the stress corrected for the finite cutoff."}, "structure": {"cell": {"a": 10.562, "b": 9.59, "c": 7.173, "beta": 106.29}, "sites": [["Mn", "4g", 0, 0.1857, 0], ["Mn", "4i", 0.2066, 0, 0.3643], ["Mo", "4h", 0, 0.2515, 0.5], ["Mo", "4i", 0.2707, 0, 0.9066], ["O", "4i", 0.1427, 0, 0.0383], ["O", "4i", 0.2021, 0, 0.6507], ["O", "8j", 0.0422, 0.1537, 0.3078], ["O", "8j", 0.1348, 0.3475, 0.0287], ["O", "8j", 0.1387, 0.3554, 0.6061]], "relaxed_in": "PBE", "starting_structure": "a measured one from the Crystallography Open Database", "before_relaxation": {"space_group": "C2/m", "cell": {"a": 10.469, "b": 9.516, "c": 7.143, "beta": 106.28}, "sites": [["Mn", "4g", 0, 0.183, 0], ["Mn", "4i", 0.2047, 0, 0.3613], ["Mo", "4h", 0, 0.2516, 0.5], ["Mo", "4i", 0.2707, 0, 0.905], ["O", "4i", 0.1413, 0, 0.0365], ["O", "4i", 0.2029, 0, 0.6534], ["O", "8j", 0.0416, 0.1545, 0.3096], ["O", "8j", 0.1355, 0.3496, 0.0302], ["O", "8j", 0.1369, 0.3548, 0.6083]]}}, "values": {"volume_Å3_per_atom": 14.53, "density_g_per_cm3": 4.09, "formation_energy_eV_per_atom": -1.851, "band_gap_eV": 1.56, "least_direct_gap_eV": 1.61, "magnetic_order": "antiferromagnetic", "net_spin_moment_μB_per_formula_unit": 0.0, "largest_atomic_spin_moment_μB": 3.98}, "measured": ["Measured at an unlisted temperature: a = 10.469 Å, b = 9.516 Å, c = 7.143 Å and β = 106.28° (Abrahams and Reddy, Journal of Chemical Physics 43, 2533, 1965; COD 1527061). The relaxed volume is 2.1% larger. In the measured cell, the relaxed fractional coordinates put every atom within 0.03 Å of its measured place."], "notes_on_the_results": {"notes": ["Relaxed MnMoO₄: space group C2/m, 24 atoms in the primitive cell, 14.53 Å³ per atom, 4.09 g/cm³", "Neighbours: Mn1 and Mn2 have 6 O at 2.07 to 2.30 Å [MnO₆ octahedron, uneven bonds, angles 78 to 99°]. Mo1 and Mo2 have 4 O at 1.76 to 1.85 Å [MoO₄ tetrahedron, angles 106 to 118°]. O1 has 1 Mo at 1.85 Å and 3 Mn (1 at 2.25 and 2 at 2.30 Å). O2, O4 and O5 have 1 Mo at 1.76 to 1.77 Å and 1 Mn at 2.07 to 2.11 Å (Mo–O–Mn 156 to 166°). O3 has 1 Mo at 1.82 Å and 2 Mn at 2.15 and 2.23 Å. The shortest Mn–Mn distance is 3.40 Å and Mn–Mo 3.53 Å.", "Formation energy: −1.851 eV per atom, from α-Mn (space group I-43m, taken as ferrimagnetic, unlike the real metal), bcc Mo (space group Im-3m) and O₂ molecules.", "Magnetism: antiferromagnetic, with no net moment. Spins are opposed in half of the Mn1–Mn2 pairs at 3.40 Å and in all of the Mn1–Mn1 pairs at 3.56 Å. The spins form alternating (110) layers, 2.7 to 4.2 Å apart. The moments within atomic spheres, whose radii are about 0.4 of each atom's shortest bond and so grow with it, are Mn1 ±3.98, Mn2 ±3.97, Mo1 ±0.03, Mo2 ±0.03 μB.", "No state is clearly lower than this one, of those found from 14 collinear starts. On the structure relaxed from parallel spins, rougher runs with fewer k-points give the states these energies in meV per Mn, by the share of pairs that are opposed: half of Mn1–Mn2 at 3.40 Å, all of Mn2–Mn2 at 5.16 Å and none at 5.25 Å, −21; half of Mn1–Mn2 at 3.40 Å, half of Mn2–Mn2 at 5.16 Å and all at 5.25 Å, −21; all of Mn1–Mn2 at 3.40 Å, none of Mn2–Mn2 at 5.16 Å and all at 5.25 Å, −19.9; this order (half of Mn1–Mn2 at 3.40 Å, all of Mn2–Mn2 at 5.16 Å and all at 5.25 Å), −18.9; parallel, 0. With the full k-points, and relaxed only where that promised a gain, this state lies 18.9 meV per Mn below parallel spins. Relaxing this order promised next to no gain, so its structure is the one to which the parallel start relaxed. The list leaves out further states, from −19.6 up.", "Band gap (PBE): 1.56 eV, indirect, from a point near k = (0.22, 0, 0.39) to Γ. The least direct gap is 1.61 eV, at a point near k = (0.3, 0.04, 0.27). Here k is in the reciprocal axes of the conventional cell."]}, "run_times": {"this_calculation": ["The learned potential PET-OMat, first guess at the structure, which DFT may not use (24 atoms): 8 s on 4 vCPUs (AMD EPYC).", "VASP, PBE single point, 25 runs (spin-polarised): from 64 s (24 atoms, 18 k-points, light settings) to 22 min (48 atoms, 36 k-points) on 32 vCPUs, summing to 2.6 h.", "The learned potential PET-OMat, finite-difference Hessian to precondition DFT's relaxation, 2 runs (24 atoms): 19 s each on 4 vCPUs (AMD EPYC).", "VASP, PBE relaxation, 2 runs (24 atoms, spin-polarised): 5.5 min (36 k-points, 2 steps) and 14 min (18 k-points, 4 steps) on 32 vCPUs.", "VASP, PBE single point with band energies (24 atoms, 72 k-points, bands at 159 k-points, spin-polarised): 41 min on 32 vCPUs (AMD EPYC).", "Together these used 116 vCPU-hours."]}}